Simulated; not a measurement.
{"formula": "CaLaPt8B2", "space_group": "P6/mmm", "property": "relaxed structure and formation energy", "method": {"name": "r²SCAN", "program": "our DFT code", "known_error": "On alloys and other crystals with few anions or none in our tests, it missed measured formation enthalpies by 0.05 eV per atom and volumes by 1.5% on average. Its competing phases and elements may have used any of our builds. Put on one zero, their energies agreed within 0.13 meV per atom in nine of ten, but about one magnetic run in fifty ended in another state."}, "notes": ["A learned potential took the relaxation's first steps, and DFT finished it. No distortion of lower symmetry was looked for, except any that an order of spins or orbitals brings, so the crystal may be unstable against one.", "The values with spin–orbit coupling rest on a further run, with no atom moved. All the others leave it out. In our tests on six compounds, our DFT code and VASP differed by 0.01 eV per atom on average in the coupling's effect on the formation energy.", "The hull is built from a list of measured and predicted phases of these elements, in the same method. Most of those were relaxed by a learned potential and then loosely by DFT, which in a few left the potential's cell as it was.", "In our tests the cohesive energies of 22 transition metals missed by 0.4 eV per atom on average, and a compound carries its elements' errors in proportion.", "The states at the Fermi level are averaged over about 0.1 eV.", "A label such as Pt1 counts that element's sites, in the structure's order."], "structure": {"cell": {"a": 5.487, "c": 7.623}, "sites": [["Ca", "1a", 0, 0, 0], ["La", "1b", 0, 0, 0.5], ["Pt", "2c", "1/3", "2/3", 0], ["Pt", "6i", 0.5, 0, 0.2993], ["B", "2d", "1/3", "2/3", 0.5]], "relaxed_in": "r²SCAN", "before_relaxation": {"source": "a calculated one from the Open Quantum Materials Database", "space_group": "P6/mmm", "cell": {"a": 5.518, "c": 7.672}, "sites": [["Ca", "1a", 0, 0, 0], ["La", "1b", 0, 0, 0.5], ["Pt", "2c", "1/3", "2/3", 0], ["Pt", "6i", 0.5, 0, 0.2999], ["B", "2d", "1/3", "2/3", 0.5]]}}, "values": {"formation_energy_eV_per_atom": -0.767, "energy_above_hull_meV_per_atom": 84, "cohesive_energy_eV_per_atom": 6.09, "band_gap_eV": 0.0, "states_at_fermi_level_per_eV_per_atom": 0.34, "unenhanced_sommerfeld_coefficient_mJ_per_K2_per_mol_of_atoms": 0.81, "density_g_per_cm3": 14.71, "volume_Å3_per_atom": 16.57, "magnetic_order": "none", "formation_energy_with_spin_orbit_eV_per_atom": -0.736, "band_gap_with_spin_orbit_eV": 0.0, "states_at_fermi_level_with_spin_orbit_per_eV_per_atom": 0.38, "dimensions_of_bonding": 3, "is_polar": false, "nearest_neighbours_Å": {"Pt–B": 2.2, "Pt–Pt": 2.74, "La–Pt": 3.14, "Ca–Pt": 3.17}, "neighbours": {"Ca": "18 Pt (6 at 3.17 and 12 at 3.57 Å) and 2 La at 3.81 Å", "La": "12 Pt at 3.14 Å, 6 B at 3.17 Å and 2 Ca at 3.81 Å", "Pt1": "9 Pt (6 at 2.78 and 3 at 3.17 Å) and 3 Ca at 3.17 Å", "Pt2": "2 B at 2.20 Å (92° apart), 7 Pt (4 at 2.74, 2 at 2.78 and 1 at 3.06 Å), 2 La at 3.14 Å and 2 Ca at 3.57 Å", "B": "6 Pt at 2.20 Å and 3 La at 3.17 Å [BPt₆La₃ tricapped trigonal prism]"}, "lowest_mixture_of_other_formulas": [{"formula": "LaPt6B2", "space_group": "P6/mmm", "share_of_atoms": 0.75, "formation_energy_eV_per_atom": -0.76, "structure_is_from": "Alexandria"}, {"formula": "CaPt2", "space_group": "Fd-3m", "share_of_atoms": 0.25, "formation_energy_eV_per_atom": -1.024, "structure_is_from": "the Materials Project"}], "energy_above_that_mixture_meV_per_atom": 59}, "notes_on_the_results": {"notes": ["The formation energy is relative to fcc Ca, double hcp La, fcc Pt and α-rhombohedral B.", "The crystal lies 84 meV per atom above another structure of this formula, one from OQMD in space group P6/mmm too but with its atoms arranged differently. That structure has a formation energy of −0.851 eV per atom and 16.4 Å³ per atom, and is listed with 12 atoms in its primitive cell. On its own mesh of k-points, that structure's gap is zero in r²SCAN.", "No lower state came from starting with parallel or opposed spins."]}, "run_times": {"relaxation_and_ground_state": ["The learned potential PET-MAD, first guess at the structure, which DFT may not use (12 atoms): 7 s on 4 vCPUs (AMD EPYC).", "Our DFT code, r²SCAN single point, 10 runs (12 atoms): from 9 s (240 k-points, light settings) to 25 s (567 k-points) on 4 vCPUs (Intel Xeon), summing to 2.4 min.", "Our DFT code, r²SCAN single point, 4 runs (24 atoms, spin-polarised, light settings): from 12 s (147 k-points) to 29 s (144 k-points) on 16 vCPUs (Intel Xeon), summing to 78 s.", "Our DFT code, r²SCAN relaxation, 2 runs (12 atoms, 4 steps): 7 s (245 k-points) and 14 s (567 k-points) on 16 vCPUs (Intel Xeon).", "Our DFT code, r²SCAN single point with band energies (12 atoms, 245 k-points, bands at 109 k-points): 9 s on 16 vCPUs (Intel Xeon).", "Our DFT code, r²SCAN single point with density of states (12 atoms, 108 k-points, 864-point k-mesh for the density of states): 20 s on 4 vCPUs (Intel Xeon).", "Our DFT code, r²SCAN+SOC single point with density of states (12 atoms, 108 k-points, 864-point k-mesh for the density of states): 25 s on 16 vCPUs (Intel Xeon).", "Together these used 47 vCPU-minutes."]}}